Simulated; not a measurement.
{"material": "amorphous Tm₀.₇Al₀.₃O₀.₉₁N₀.₃₉ on SiGe₃", "family": "amorphous insulators on silicon, germanium and other cubic channels", "design": {"channel": "SiGe3", "host": "Tm", "guest": "Al", "share": 0.3, "nitrogen": 0.3}, "what": "one periodic stack of amorphous Tm₀.₇Al₀.₃O₀.₉₁N₀.₃₉ and SiGe₃(001), with two interfaces", "formula": "Al17Tm39Ge64N26O61Si24", "method": "A stack is periodic, with two abrupt interfaces on SiGe₃(001), and has no native oxide, interlayer, hydrogen or fixed charge. The insulator has just enough extra anions to take the electrons of the faces' cut bonds. The channel is an unstrained, ordered cell of eight atoms, and not a random alloy. The insulator was melted and quenched between the faces by the learned potential PET-MAD, with every mass set to 25 u, under restraints that keep the channel whole, its back bonds free of anions, the anions apart and the film unpolarised. Then r²SCAN relaxed it for up to about eight steps at one k-point, with the channel's inner planes held, and lined up the two sides by the potentials at their atoms. The insulator's edges are medians over 6 cells of the glass alone, which PET-MAD quenched and r²SCAN relaxed. They are from PBE0 with 1/ε∞ of exact exchange, in one snapshot of PET-MAD's zero-point and 300 K vibrations. The channel's edges are HSE06's at r²SCAN's lattice, with the valence edge raised as spin–orbit coupling raises r²SCAN's. The code is our DFT code, but for the channel's lattice and spin–orbit shift and the glass's ε∞, which are VASP's.", "check_against_measurements": {"summary": "This method failed its check, against internal photoemission from one group on 12 channels and photoemission from seven groups on silicon. Between channels, a change in the insulator's conduction edge over the channel's valence edge was 0.68 eV off (root mean square), where 0.5 was allowed and predicting no change gives 0.70. A change of insulator was 0.69 eV off for electrons, against 0.64, and 0.87 for holes, against 0.92. Without silica, both were about twice as far off as predicting no change. Against internal photoemission, the conduction edges of insulators other than silica lay 0.5 eV too low on silicon, on average, and 0.5 eV too high on germanium. Barriers for holes were 0.7 eV too high on average, and Al₂O₃'s and HfO₂'s on silicon 0.9 to 2.3 eV too high. Nine of the alloy channels weren't compared, SiGe among them. The channel's gap, which the barrier for electrons subtracts, is unchecked, as are the density, the permittivity and the bonds.", "properties": {}}, "known_limit": "Where our DFT code holds a lanthanide's 4f shell in the core, it uses pslibrary's PAW files with an added f projector. That projector was set by agreement with VASP, so a repeat in VASP isn't wholly independent.", "caveats": ["The potential feels no long-range field, and it sets where the ions near the interface end up, and so the interface's dipole. Melting eight pairs again in r²SCAN moved their mean barriers by up to 0.7 eV, and the standard errors leave that out.", "A stack has a gap if r²SCAN gives it over 0.3 eV at its one k-point. The others are averaged in, and the mean is unsound if they are the majority.", "The learned potential treated Tm as Lu. DFT has Tm with its 4f shell in the core, so the edges leave out any 4f levels.", "By our own rule, a cell is partly crystallised if its cations' strongest Bragg peak is over half a perfect crystal's. Glassy ones have 0.15 to 0.4 of it, and some lie between.", "The hybrid's gaps of these glasses can miss those of real films by about 2 eV either way. Silica's is 9.9 eV against a measured 8.9 (Afanas'ev and Stesmans, 2000)."], "this_stack": {"electron_barrier_ev": 2.252, "hole_barrier_ev": 1.132, "r2scan_gap_at_one_k_point_ev": 0.08}, "mean_of_all_stacks": {"electron_barrier_ev": 2.014, "hole_barrier_ev": 1.37, "percent_with_a_gap": 50.0}, "partly_crystallised": false, "strongest_bragg_peak_of_the_cations": 0.332, "mean_atom_of_the_channel_faces": {"bonds_to_insulator_anions": 1.812, "bonds_to_insulator_cations": 0.0, "bonds_along_the_face": 0.0, "share_with_under_four_bonds": 0.188}, "largest_force_left_ev_angstrom": 0.1, "quench_ps": 14.1, "structure_from_learned_potential": {"lattice_angstrom": [[11.229, 0.0, 0.0], [0.0, 11.229, 0.0], [0.0, 0.0, 31.091]], "sites_fractional": [["Ge", 0.989, 0.9876, 0.4483], ["Ge", 0.2789, 0.2867, 0.4539], ["Ge", 0.0101, 0.4839, 0.4536], ["Ge", 0.2673, 0.787, 0.4523], ["Ge", 0.498, 0.986, 0.4648], ["Ge", 0.8017, 0.2782, 0.449], ["Ge", 0.5019, 0.4751, 0.4486], ["Ge", 0.7693, 0.7853, 0.4562], ["Ge", 0.3808, 0.121, 0.4139], ["Ge", 0.3806, 0.6266, 0.4104], ["Ge", 0.88, 0.1244, 0.4025], ["Ge", 0.8743, 0.6236, 0.4131], ["Si", 0.1395, 0.3821, 0.4035], ["Si", 0.1298, 0.8819, 0.4031], ["Si", 0.6402, 0.3709, 0.4043], ["Si", 0.6307, 0.89, 0.4095], ["Si", 0.2544, 0.0073, 0.3627], ["Si", 0.2566, 0.5086, 0.3615], ["Si", 0.7488, 0.0032, 0.3612], ["Si", 0.7529, 0.5042, 0.3626], ["Ge", 0.009, 0.2549, 0.361], ["Ge", 0.0011, 0.7479, 0.3637], ["Ge", 0.5044, 0.2459, 0.3638], ["Ge", 0.5057, 0.7572, 0.3648], ["Ge", 0.1264, 0.1236, 0.316], ["Ge", 0.3736, 0.3764, 0.316], ["Ge", 0.1264, 0.6236, 0.316], ["Ge", 0.3736, 0.8764, 0.316], ["Ge", 0.6264, 0.1236, 0.316], ["Ge", 0.8736, 0.3764, 0.316], ["Ge", 0.6264, 0.6236, 0.316], ["Ge", 0.8736, 0.8764, 0.316], ["Ge", 0.0014, 0.9986, 0.2699], ["Ge", 0.2486, 0.2514, 0.2699], ["Ge", 0.0014, 0.4986, 0.2699], ["Ge", 0.2486, 0.7514, 0.2699], ["Ge", 0.5014, 0.9986, 0.2699], ["Ge", 0.7486, 0.2514, 0.2699], ["Ge", 0.5014, 0.4986, 0.2699], ["Ge", 0.7486, 0.7514, 0.2699], ["Ge", 0.3736, 0.1236, 0.2247], ["Ge", 0.3736, 0.6236, 0.2247], ["Ge", 0.8736, 0.1236, 0.2247], ["Ge", 0.8736, 0.6236, 0.2247], ["Si", 0.1264, 0.3764, 0.2247], ["Si", 0.1264, 0.8764, 0.2247], ["Si", 0.6264, 0.3764, 0.2247], ["Si", 0.6264, 0.8764, 0.2247], ["Si", 0.2486, 0.9986, 0.1806], ["Si", 0.2486, 0.4986, 0.1806], ["Si", 0.7486, 0.9986, 0.1806], ["Si", 0.7486, 0.4986, 0.1806], ["Ge", 0.0014, 0.2514, 0.1806], ["Ge", 0.0014, 0.7514, 0.1806], ["Ge", 0.5014, 0.2514, 0.1806], ["Ge", 0.5014, 0.7514, 0.1806], ["Ge", 0.1264, 0.1236, 0.1354], ["Ge", 0.3736, 0.3764, 0.1354], ["Ge", 0.1264, 0.6236, 0.1354], ["Ge", 0.3736, 0.8764, 0.1354], ["Ge", 0.6264, 0.1236, 0.1354], ["Ge", 0.8736, 0.3764, 0.1354], ["Ge", 0.6264, 0.6236, 0.1354], ["Ge", 0.8736, 0.8764, 0.1354], ["Ge", 0.9974, 0.0017, 0.0936], ["Ge", 0.2498, 0.2535, 0.0849], ["Ge", 0.9992, 0.5022, 0.0861], ["Ge", 0.2411, 0.7567, 0.0891], ["Ge", 0.4957, 0.9988, 0.0887], ["Ge", 0.7448, 0.2552, 0.0899], ["Ge", 0.5057, 0.4902, 0.0885], ["Ge", 0.7528, 0.7491, 0.0909], ["Ge", 0.3722, 0.1173, 0.0382], ["Ge", 0.3689, 0.6198, 0.0495], ["Ge", 0.8648, 0.1165, 0.0505], ["Ge", 0.875, 0.6352, 0.0414], ["Si", 0.1202, 0.3778, 0.038], ["Si", 0.1015, 0.877, 0.0475], ["Si", 0.639, 0.3801, 0.0397], ["Si", 0.6284, 0.8731, 0.0486], ["Si", 0.1962, 0.014, 0.003], ["Si", 0.2423, 0.5215, 0.999], ["Si", 0.7484, 0.9943, 0.0043], ["Si", 0.7428, 0.5324, 0.9932], ["Ge", 0.98, 0.2356, 0.0007], ["Ge", 0.9662, 0.7872, 0.9926], ["Ge", 0.5451, 0.2121, 0.9971], ["Ge", 0.526, 0.7174, 0.01], ["Al", 0.1241, 0.9971, 0.8607], ["O", 0.0984, 0.0917, 0.7342], ["O", 0.7115, 0.5548, 0.6455], ["Tm", 0.3789, 0.6997, 0.5844], ["O", 0.9376, 0.0234, 0.6311], ["N", 0.0183, 0.5992, 0.7699], ["O", 0.9048, 0.4802, 0.864], ["Tm", 0.9897, 0.9257, 0.7576], ["Al", 0.6318, 0.0113, 0.8799], ["Tm", 0.23, 0.4687, 0.8889], ["O", 0.5175, 0.2728, 0.8308], ["Tm", 0.128, 0.202, 0.801], ["O", 0.3827, 0.8765, 0.476], ["Tm", 0.3914, 0.9643, 0.9294], ["N", 0.0514, 0.0632, 0.4958], ["N", 0.8042, 0.5088, 0.9448], ["O", 0.6153, 0.9892, 0.8234], ["Al", 0.0834, 0.6688, 0.7166], ["Al", 0.8758, 0.6361, 0.7391], ["Al", 0.5185, 0.8385, 0.7303], ["Tm", 0.4727, 0.4012, 0.594], ["O", 0.499, 0.0831, 0.8949], ["O", 0.238, 0.9216, 0.9664], ["N", 0.5433, 0.0264, 0.5197], ["Tm", 0.3161, 0.7261, 0.6872], ["Tm", 0.856, 0.4206, 0.5478], ["N", 0.1381, 0.8286, 0.7134], ["O", 0.4597, 0.8658, 0.6786], ["O", 0.2772, 0.8303, 0.6293], ["O", 0.4733, 0.7979, 0.9643], ["N", 0.3818, 0.3952, 0.4766], ["Tm", 0.9252, 0.0138, 0.5581], ["Tm", 0.0384, 0.7131, 0.5448], ["Al", 0.3485, 0.9665, 0.6458], ["Tm", 0.8488, 0.3865, 0.7887], ["Tm", 0.7003, 0.112, 0.771], ["N", 0.7822, 0.0584, 0.8959], ["N", 0.9084, 0.258, 0.9477], ["O", 0.2022, 0.6216, 0.5681], ["Tm", 0.7459, 0.8374, 0.8095], ["O", 0.1333, 0.946, 0.8069], ["O", 0.7441, 0.0809, 0.5793], ["N", 0.5701, 0.7465, 0.5858], ["Tm", 0.7095, 0.3871, 0.6767], ["Tm", 0.9305, 0.2065, 0.7112], ["N", 0.5228, 0.3322, 0.6604], ["Al", 0.4262, 0.0718, 0.5581], ["Tm", 0.3895, 0.4537, 0.6924], ["Al", 0.869, 0.1133, 0.8472], ["O", 0.0395, 0.7083, 0.6154], ["O", 0.3499, 0.0604, 0.6958], ["O", 0.2776, 0.0549, 0.543], ["N", 0.9326, 0.3518, 0.4794], ["Al", 0.0341, 0.2299, 0.5062], ["O", 0.8548, 0.7838, 0.7576], ["Tm", 0.3735, 0.2155, 0.8687], ["Tm", 0.6664, 0.8883, 0.5582], ["O", 0.4647, 0.4502, 0.7541], ["Al", 0.9224, 0.4172, 0.9186], ["N", 0.204, 0.5638, 0.7002], ["N", 0.0157, 0.3185, 0.7612], ["O", 0.5498, 0.5969, 0.9031], ["O", 0.6847, 0.7702, 0.504], ["N", 0.0291, 0.1344, 0.8583], ["N", 0.0021, 0.2251, 0.5647], ["Tm", 0.1934, 0.7586, 0.9186], ["Tm", 0.0881, 0.8933, 0.6355], ["Tm", 0.5915, 0.568, 0.7756], ["O", 0.1536, 0.6363, 0.8692], ["N", 0.3646, 0.8141, 0.8876], ["O", 0.6893, 0.0525, 0.6657], ["O", 0.8489, 0.8415, 0.5738], ["N", 0.6743, 0.1153, 0.9803], ["Tm", 0.2032, 0.181, 0.6878], ["O", 0.6662, 0.305, 0.9076], ["Tm", 0.5227, 0.1404, 0.674], ["N", 0.4052, 0.5971, 0.6421], ["N", 0.3673, 0.3509, 0.9193], ["Tm", 0.2594, 0.4772, 0.5264], ["Tm", 0.9934, 0.639, 0.838], ["O", 0.279, 0.3183, 0.7247], ["Al", 0.1682, 0.9617, 0.5215], ["O", 0.5875, 0.7254, 0.8142], ["O", 0.1774, 0.8102, 0.5012], ["O", 0.084, 0.9076, 0.5656], ["Tm", 0.2003, 0.2087, 0.5808], ["Tm", 0.6364, 0.6057, 0.5396], ["Al", 0.8028, 0.1088, 0.6319], ["O", 0.9442, 0.6425, 0.6884], ["O", 0.6189, 0.5318, 0.4795], ["O", 0.7487, 0.8038, 0.6661], ["O", 0.0625, 0.8876, 0.8945], ["O", 0.8539, 0.03, 0.7239], ["O", 0.2651, 0.3901, 0.59], ["Tm", 0.8773, 0.8843, 0.9084], ["Tm", 0.7362, 0.5854, 0.8802], ["O", 0.6034, 0.8589, 0.8942], ["Tm", 0.5862, 0.6944, 0.6528], ["O", 0.0791, 0.3941, 0.9178], ["O", 0.1044, 0.2902, 0.6474], ["O", 0.8637, 0.9916, 0.8095], ["O", 0.3084, 0.1201, 0.797], ["Al", 0.6582, 0.3125, 0.8489], ["N", 0.8432, 0.8981, 0.9793], ["O", 0.5218, 0.682, 0.7226], ["O", 0.4558, 0.0307, 0.6122], ["O", 0.6779, 0.4634, 0.8297], ["O", 0.4507, 0.2283, 0.5649], ["O", 0.7711, 0.2813, 0.7355], ["O", 0.111, 0.1239, 0.9829], ["N", 0.23, 0.5928, 0.9547], ["O", 0.211, 0.0615, 0.6314], ["O", 0.1858, 0.2855, 0.5059], ["O", 0.8894, 0.8829, 0.4777], ["Al", 0.7478, 0.9325, 0.6968], ["O", 0.542, 0.1639, 0.741], ["O", 0.0799, 0.5488, 0.5003], ["O", 0.649, 0.9163, 0.7418], ["Tm", 0.1549, 0.4493, 0.762], ["O", 0.2442, 0.0726, 0.8919], ["O", 0.3995, 0.856, 0.7667], ["O", 0.6653, 0.3922, 0.5636], ["O", 0.7609, 0.5322, 0.7464], ["Al", 0.5019, 0.7436, 0.9115], ["Tm", 0.8515, 0.6816, 0.6242], ["Tm", 0.6374, 0.2034, 0.5431], ["N", 0.8384, 0.7413, 0.8621], ["N", 0.5981, 0.5795, 0.9926], ["Al", 0.7588, 0.187, 0.9327], ["Al", 0.9733, 0.3009, 0.6168], ["Tm", 0.4677, 0.8616, 0.8297], ["Tm", 0.1032, 0.2081, 0.916], ["Tm", 0.4165, 0.2704, 0.773], ["O", 0.9716, 0.4557, 0.6033], ["N", 0.8424, 0.2613, 0.6486], ["O", 0.7609, 0.2052, 0.4965], ["N", 0.2329, 0.3533, 0.8271], ["Tm", 0.1411, 0.5282, 0.6258], ["N", 0.7774, 0.23, 0.8236], ["Tm", 0.2593, 0.9736, 0.7541], ["O", 0.437, 0.5467, 0.5481], ["O", 0.8378, 0.6019, 0.5529], ["Tm", 0.5323, 0.4308, 0.9374]]}, "structure_after_r2scan": {"lattice_angstrom": [[11.229, 0.0, 0.0], [0.0, 11.229, 0.0], [0.0, 0.0, 31.091]], "sites_fractional": [["Ge", 0.9884, 0.9862, 0.4467], ["Ge", 0.2753, 0.287, 0.4507], ["Ge", 1.0, 0.4715, 0.4519], ["Ge", 0.2634, 0.7899, 0.4497], ["Ge", 0.4998, 0.9857, 0.4645], ["Ge", 0.7894, 0.2674, 0.4461], ["Ge", 0.4963, 0.4793, 0.4463], ["Ge", 0.7668, 0.7832, 0.4557], ["Ge", 0.381, 0.1202, 0.4134], ["Ge", 0.3733, 0.6279, 0.4081], ["Ge", 0.8789, 0.1215, 0.3999], ["Ge", 0.8705, 0.6206, 0.413], ["Si", 0.1355, 0.3809, 0.4016], ["Si", 0.1265, 0.8821, 0.4006], ["Si", 0.6369, 0.3726, 0.403], ["Si", 0.6294, 0.8882, 0.409], ["Si", 0.2546, 0.0069, 0.362], ["Si", 0.2538, 0.5073, 0.3606], ["Si", 0.747, 0.0, 0.3604], ["Si", 0.7519, 0.5036, 0.362], ["Ge", 0.0076, 0.2534, 0.3599], ["Ge", 0.9984, 0.745, 0.3633], ["Ge", 0.5025, 0.2462, 0.3634], ["Ge", 0.5043, 0.7569, 0.3644], ["Ge", 0.1264, 0.1236, 0.316], ["Ge", 0.3736, 0.3764, 0.316], ["Ge", 0.1264, 0.6236, 0.316], ["Ge", 0.3736, 0.8764, 0.316], ["Ge", 0.6264, 0.1236, 0.316], ["Ge", 0.8736, 0.3764, 0.316], ["Ge", 0.6264, 0.6236, 0.316], ["Ge", 0.8736, 0.8764, 0.316], ["Ge", 0.0014, 0.9986, 0.2699], ["Ge", 0.2486, 0.2514, 0.2699], ["Ge", 0.0014, 0.4986, 0.2699], ["Ge", 0.2486, 0.7514, 0.2699], ["Ge", 0.5014, 0.9986, 0.2699], ["Ge", 0.7486, 0.2514, 0.2699], ["Ge", 0.5014, 0.4986, 0.2699], ["Ge", 0.7486, 0.7514, 0.2699], ["Ge", 0.3736, 0.1236, 0.2247], ["Ge", 0.3736, 0.6236, 0.2247], ["Ge", 0.8736, 0.1236, 0.2247], ["Ge", 0.8736, 0.6236, 0.2247], ["Si", 0.1264, 0.3764, 0.2247], ["Si", 0.1264, 0.8764, 0.2247], ["Si", 0.6264, 0.3764, 0.2247], ["Si", 0.6264, 0.8764, 0.2247], ["Si", 0.2486, 0.9986, 0.1806], ["Si", 0.2486, 0.4986, 0.1806], ["Si", 0.7486, 0.9986, 0.1806], ["Si", 0.7486, 0.4986, 0.1806], ["Ge", 0.0014, 0.2514, 0.1806], ["Ge", 0.0014, 0.7514, 0.1806], ["Ge", 0.5014, 0.2514, 0.1806], ["Ge", 0.5014, 0.7514, 0.1806], ["Ge", 0.1264, 0.1236, 0.1354], ["Ge", 0.3736, 0.3764, 0.1354], ["Ge", 0.1264, 0.6236, 0.1354], ["Ge", 0.3736, 0.8764, 0.1354], ["Ge", 0.6264, 0.1236, 0.1354], ["Ge", 0.8736, 0.3764, 0.1354], ["Ge", 0.6264, 0.6236, 0.1354], ["Ge", 0.8736, 0.8764, 0.1354], ["Ge", 0.999, 0.0008, 0.0941], ["Ge", 0.2502, 0.2514, 0.0843], ["Ge", 0.0013, 0.4997, 0.0863], ["Ge", 0.2446, 0.7529, 0.0888], ["Ge", 0.4974, 0.9957, 0.0883], ["Ge", 0.7467, 0.2506, 0.0893], ["Ge", 0.5047, 0.4928, 0.0874], ["Ge", 0.7512, 0.7505, 0.091], ["Ge", 0.3667, 0.1072, 0.037], ["Ge", 0.3725, 0.6224, 0.045], ["Ge", 0.8659, 0.1106, 0.0497], ["Ge", 0.8709, 0.629, 0.043], ["Si", 0.1198, 0.3747, 0.0364], ["Si", 0.0999, 0.87, 0.0486], ["Si", 0.643, 0.3807, 0.039], ["Si", 0.6264, 0.8691, 0.0466], ["Si", 0.1893, 0.9997, 0.0015], ["Si", 0.2445, 0.5172, 0.9968], ["Si", 0.7501, 0.9881, 0.0037], ["Si", 0.7463, 0.5291, 0.9924], ["Ge", 0.9799, 0.23, 0.0001], ["Ge", 0.9613, 0.7827, 0.9949], ["Ge", 0.5555, 0.1988, 0.005], ["Ge", 0.5304, 0.7168, 0.0033], ["Al", 0.1221, 0.9825, 0.8606], ["O", 0.1025, 0.081, 0.7299], ["O", 0.7106, 0.5488, 0.641], ["Tm", 0.3743, 0.6958, 0.5823], ["O", 0.9398, 0.0268, 0.6292], ["N", 0.0097, 0.578, 0.7694], ["O", 0.9143, 0.4761, 0.8661], ["Tm", 0.9791, 0.9147, 0.7569], ["Al", 0.632, 0.0051, 0.8772], ["Tm", 0.2377, 0.4539, 0.8873], ["O", 0.524, 0.2647, 0.8337], ["Tm", 0.1308, 0.1782, 0.8013], ["O", 0.384, 0.8741, 0.4699], ["Tm", 0.3866, 0.9548, 0.9301], ["N", 0.0507, 0.0593, 0.494], ["N", 0.8223, 0.5022, 0.9476], ["O", 0.6119, 0.9989, 0.8204], ["Al", 0.0785, 0.6548, 0.7175], ["Al", 0.8694, 0.6257, 0.7397], ["Al", 0.5238, 0.8038, 0.7367], ["Tm", 0.4537, 0.4066, 0.5987], ["O", 0.5001, 0.067, 0.8959], ["O", 0.2289, 0.9074, 0.9643], ["N", 0.5405, 0.0217, 0.5188], ["Tm", 0.3139, 0.7226, 0.6908], ["Tm", 0.8852, 0.4329, 0.5447], ["N", 0.1284, 0.8167, 0.7124], ["O", 0.4697, 0.8442, 0.679], ["O", 0.2796, 0.825, 0.6308], ["O", 0.4852, 0.7954, 0.9557], ["N", 0.376, 0.3975, 0.4718], ["Tm", 0.9249, 0.0104, 0.5586], ["Tm", 0.0307, 0.716, 0.5463], ["Al", 0.3636, 0.9533, 0.6463], ["Tm", 0.8579, 0.3794, 0.7863], ["Tm", 0.7083, 0.1077, 0.7692], ["N", 0.7796, 0.0528, 0.8952], ["N", 0.9122, 0.2491, 0.9464], ["O", 0.1979, 0.6186, 0.5638], ["Tm", 0.7323, 0.8346, 0.8109], ["O", 0.1278, 0.947, 0.8048], ["O", 0.747, 0.0828, 0.5768], ["N", 0.5679, 0.7358, 0.5833], ["Tm", 0.7122, 0.3895, 0.6791], ["Tm", 0.9396, 0.1963, 0.7073], ["N", 0.5234, 0.3367, 0.6622], ["Al", 0.4278, 0.0735, 0.558], ["Tm", 0.3996, 0.4612, 0.6994], ["Al", 0.8679, 0.1061, 0.847], ["O", 0.0436, 0.7093, 0.616], ["O", 0.3569, 0.0482, 0.6948], ["O", 0.2783, 0.057, 0.5411], ["N", 0.9217, 0.3361, 0.475], ["Al", 0.0322, 0.2246, 0.504], ["O", 0.8499, 0.7702, 0.7607], ["Tm", 0.3795, 0.2046, 0.8714], ["Tm", 0.6625, 0.8867, 0.5598], ["O", 0.4626, 0.4399, 0.7636], ["Al", 0.9333, 0.4088, 0.9198], ["N", 0.2024, 0.5545, 0.7016], ["N", 0.0255, 0.3009, 0.7614], ["O", 0.5468, 0.5931, 0.8939], ["O", 0.6885, 0.7706, 0.5039], ["N", 0.0266, 0.1181, 0.8596], ["N", 1.0, 0.2323, 0.5618], ["Tm", 0.2029, 0.7437, 0.913], ["Tm", 0.0936, 0.8929, 0.6373], ["Tm", 0.5901, 0.5598, 0.7799], ["O", 0.1664, 0.6197, 0.8636], ["N", 0.3666, 0.8171, 0.8813], ["O", 0.6869, 0.0467, 0.6621], ["O", 0.8497, 0.8426, 0.5722], ["N", 0.6749, 0.111, 0.9796], ["Tm", 0.2139, 0.1779, 0.6876], ["O", 0.6712, 0.304, 0.908], ["Tm", 0.5254, 0.1411, 0.6745], ["N", 0.3886, 0.5829, 0.6384], ["N", 0.3748, 0.3394, 0.9221], ["Tm", 0.2544, 0.4693, 0.5261], ["Tm", 0.9965, 0.6353, 0.8373], ["O", 0.2893, 0.3125, 0.7262], ["Al", 0.1691, 0.9606, 0.521], ["O", 0.5662, 0.7482, 0.7948], ["O", 0.1753, 0.8112, 0.4981], ["O", 0.0874, 0.9068, 0.5653], ["Tm", 0.1915, 0.1992, 0.5831], ["Tm", 0.6412, 0.5968, 0.5387], ["Al", 0.8011, 0.1078, 0.6303], ["O", 0.939, 0.6324, 0.689], ["O", 0.6033, 0.558, 0.4742], ["O", 0.7457, 0.7977, 0.6635], ["O", 0.062, 0.8613, 0.889], ["O", 0.8524, 0.0194, 0.7204], ["O", 0.2579, 0.3809, 0.5889], ["Tm", 0.8755, 0.8754, 0.9061], ["Tm", 0.7473, 0.5737, 0.8842], ["O", 0.6169, 0.8464, 0.8819], ["Tm", 0.582, 0.6883, 0.6513], ["O", 0.0881, 0.3824, 0.9174], ["O", 0.0922, 0.2656, 0.6482], ["O", 0.8578, 0.9866, 0.8079], ["O", 0.3365, 0.0757, 0.7987], ["Al", 0.6656, 0.3081, 0.8491], ["N", 0.8412, 0.8903, 0.9772], ["O", 0.5099, 0.6466, 0.7188], ["O", 0.4627, 0.0195, 0.61], ["O", 0.6862, 0.4595, 0.8306], ["O", 0.459, 0.2288, 0.5655], ["O", 0.7835, 0.2738, 0.7342], ["O", 0.1085, 0.1118, 0.9821], ["N", 0.2437, 0.5808, 0.9504], ["O", 0.2195, 0.0563, 0.6307], ["O", 0.1815, 0.284, 0.5002], ["O", 0.8913, 0.8774, 0.4728], ["Al", 0.7382, 0.9267, 0.6944], ["O", 0.5504, 0.1658, 0.7399], ["O", 0.0585, 0.5289, 0.5016], ["O", 0.644, 0.9082, 0.7392], ["Tm", 0.1597, 0.436, 0.7636], ["O", 0.2427, 0.059, 0.8913], ["O", 0.3802, 0.8303, 0.7593], ["O", 0.6959, 0.3976, 0.5504], ["O", 0.7526, 0.521, 0.7434], ["Al", 0.5065, 0.7436, 0.9007], ["Tm", 0.8536, 0.6744, 0.6254], ["Tm", 0.6441, 0.2128, 0.5421], ["N", 0.8349, 0.7299, 0.8608], ["N", 0.6073, 0.5851, 0.9836], ["Al", 0.7608, 0.183, 0.9322], ["Al", 0.9682, 0.3012, 0.6163], ["Tm", 0.4425, 0.9022, 0.8217], ["Tm", 0.1056, 0.1954, 0.9159], ["Tm", 0.4203, 0.2562, 0.7762], ["O", 0.9821, 0.4561, 0.6052], ["N", 0.835, 0.2611, 0.6459], ["O", 0.7236, 0.1767, 0.4841], ["N", 0.2449, 0.3208, 0.8285], ["Tm", 0.1519, 0.5339, 0.6268], ["N", 0.7839, 0.2267, 0.8229], ["Tm", 0.2504, 0.9581, 0.7495], ["O", 0.4335, 0.5362, 0.5469], ["O", 0.8514, 0.6121, 0.5523], ["Tm", 0.5345, 0.435, 0.9342]]}, "definitions": "The barrier for holes is the channel's valence edge less the insulator's, and that for electrons is the insulator's conduction edge less the channel's. By our own rule, the glass's valence edge passes over one filled level for every 20 anions, which in oxides usually puts it 0.2 to 0.7 eV under the highest, and with nitrogen can put it further. Its conduction edge passes over up to as many empty levels that are spread over fewer than ten atoms.", "run_times": ["r²SCAN and HSE06 on the channel's crystal in our DFT code (8 atoms): 227 s on 16 vCPUs (AMD EPYC).", "melt, quench and vibrations of the glass with PET-MAD, 6 runs (106 atoms): 1,789 to 2,173 s each on 4 vCPUs (AMD EPYC).", "r²SCAN relaxation of the glass in our DFT code, 6 runs (106 atoms): 152 to 330 s each on 16 vCPUs (AMD EPYC, Intel Xeon).", "levels of the glass in our DFT code, once with HSE06 and twice with dielectric-dependent PBE0, 6 runs (106 atoms): 190 to 588 s each on 16 vCPUs (AMD EPYC, Intel Xeon).", "melt and quench of the insulator on the channel with PET-MAD, 10 runs (231 atoms): 570 to 1,096 s each on 16 vCPUs (AMD EPYC, Intel Xeon).", "r²SCAN relaxation of the stack in our DFT code, 10 runs (231 atoms): 243 to 454 s each on 16 vCPUs (AMD EPYC)."]}